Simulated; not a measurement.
{"formula": "LaIrPtGa2", "space_group": "P4/nmm", "property": "relaxed structure and formation energy", "method": {"name": "r²SCAN", "program": "our DFT code", "known_error": "On alloys and other crystals with few anions or none in our tests, it missed measured formation enthalpies by 0.05 eV per atom and volumes by 1.5% on average. Its competing phases and elements may have used any of our builds. Put on one zero, their energies agreed within 0.13 meV per atom in nine of ten, but about one magnetic run in fifty ended in another state."}, "notes": ["A learned potential took the relaxation's first steps, and DFT finished it. No distortion of lower symmetry was looked for, except any that an order of spins or orbitals brings, so the crystal may be unstable against one.", "The values with spin–orbit coupling rest on a further run, with no atom moved. All the others leave it out. In our tests on six compounds, our DFT code and VASP differed by 0.01 eV per atom on average in the coupling's effect on the formation energy.", "The hull is built from a list of measured and predicted phases of these elements, in the same method. Most of those were relaxed by a learned potential and then loosely by DFT, which in a few left the potential's cell as it was.", "In our tests the cohesive energies of 22 transition metals missed by 0.4 eV per atom on average, and a compound carries its elements' errors in proportion.", "The states at the Fermi level are averaged over about 0.1 eV.", "A label such as Ga1 counts that element's sites, in the structure's order.", "The formation energy is relative to double hcp La, fcc Ir, fcc Pt and α-Ga.", "Our list of phases has no other structure of this formula, so none was compared."], "structure": {"origin_choice": 2, "cell": {"a": 4.343, "c": 10.17}, "sites": [["La", "2c", 0.25, 0.25, 0.2392], ["Ir", "2a", 0.75, 0.25, 0], ["Pt", "2c", 0.25, 0.25, 0.6308], ["Ga", "2b", 0.75, 0.25, 0.5], ["Ga", "2c", 0.25, 0.25, 0.8782]], "relaxed_in": "r²SCAN", "before_relaxation": {"source": "a calculated one from the Open Quantum Materials Database", "space_group": "P4/nmm", "origin_choice": 2, "cell": {"a": 4.365, "c": 10.24}, "sites": [["La", "2c", 0.25, 0.25, 0.2408], ["Ir", "2a", 0.75, 0.25, 0], ["Pt", "2c", 0.25, 0.25, 0.6317], ["Ga", "2b", 0.75, 0.25, 0.5], ["Ga", "2c", 0.25, 0.25, 0.8771]]}}, "values": {"formation_energy_eV_per_atom": -0.983, "energy_above_hull_meV_per_atom": 0, "cohesive_energy_eV_per_atom": 5.47, "band_gap_eV": 0.0, "states_at_fermi_level_per_eV_per_atom": 0.47, "unenhanced_sommerfeld_coefficient_mJ_per_K2_per_mol_of_atoms": 1.11, "density_g_per_cm3": 11.52, "volume_Å3_per_atom": 19.19, "magnetic_order": "none", "formation_energy_with_spin_orbit_eV_per_atom": -0.967, "band_gap_with_spin_orbit_eV": 0.0, "states_at_fermi_level_with_spin_orbit_per_eV_per_atom": 0.47, "dimensions_of_bonding": 3, "is_polar": false, "nearest_neighbours_Å": {"Ir–Ga": 2.5, "Pt–Ga": 2.52, "La–Ir": 3.26}, "neighbours": {"La": "4 Ir at 3.26 Å, 8 Ga (4 at 3.30 and 4 at 3.43 Å) and 4 Pt at 3.34 Å", "Ir": "4 Ga at 2.50 Å, 4 Ir at 3.07 Å and 4 La at 3.26 Å [distorted cuboctahedron]", "Pt": "5 Ga (1 at 2.52 and 4 at 2.55 Å) and 4 La at 3.34 Å", "Ga1": "4 Pt at 2.55 Å, 4 Ga at 3.07 Å and 4 La at 3.43 Å", "Ga2": "4 Ir at 2.50 Å, 1 Pt at 2.52 Å and 4 La at 3.30 Å"}, "lowest_mixture_of_other_formulas": [{"formula": "La2IrPt3Ga4", "space_group": "P-4m2", "share_of_atoms": 0.667, "formation_energy_eV_per_atom": -1.028, "structure_is_from": "Alexandria"}, {"formula": "LaIr2Ga2", "space_group": "P4/nmm", "share_of_atoms": 0.333, "formation_energy_eV_per_atom": -0.823, "structure_is_from": "OQMD"}], "energy_above_that_mixture_meV_per_atom": -23}, "notes_on_the_results": {"notes": ["The relaxed crystal is itself among the listed phases, one from OQMD.", "No lower state came from starting with parallel or opposed spins."]}, "run_times": {"relaxation_and_ground_state": ["The learned potential PET-MAD, first guess at the structure, which DFT may not use (10 atoms): 11 s on 4 vCPUs (AMD EPYC).", "Our DFT code, r²SCAN single point, 8 runs (10 atoms): from 9 s (196 k-points, light settings) to 20 s (192 k-points, spin-polarised, light settings) on 4 vCPUs (AMD EPYC), summing to 2.0 min.", "Our DFT code, r²SCAN single point, 4 runs (20 atoms, spin-polarised, light settings): from 9 s (98 k-points) to 19 s (96 k-points) on 16 vCPUs (AMD EPYC), summing to 57 s.", "Our DFT code, r²SCAN relaxation (10 atoms, 196 k-points, 5 steps): 22 s on 4 vCPUs (AMD EPYC).", "Our DFT code, r²SCAN single point with band energies (10 atoms, 256 k-points, bands at 126 k-points): 16 s on 16 vCPUs (AMD EPYC).", "Our DFT code, r²SCAN single point with density of states (10 atoms, 147 k-points, 1,176-point k-mesh for the density of states): 9 s on 16 vCPUs (AMD EPYC).", "Our DFT code, r²SCAN+SOC single point with density of states (10 atoms, 147 k-points, 1,176-point k-mesh for the density of states): 27 s on 16 vCPUs (AMD EPYC).", "Together these used 39 vCPU-minutes."]}}